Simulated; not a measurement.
{"formula": "Y8CoSn2", "space_group": "C2/m", "property": "Mössbauer parameters", "of": {"nucleus": "119Sn"}, "method": {"name": "r²SCAN", "program": "dft", "known_error": "In our tests its isomer shifts missed 27 measured ones by 0.12 mm/s on average, and its splittings were typically a quarter off, and too large for tin(II)."}, "notes": ["The parameters are for atoms at rest. Velocities are for the γ ray of 23.87 keV. The splitting has the sign of eQVzz, for the excited level's tabulated quadrupole moment Q of −132 mb (Stone, IAEA, INDC(NDS)-0833, 2021).", "The hyperfine field rests on the calculated magnetic order, leaves out its orbital and dipolar parts, and isn't given as a value. At Sb in Pd₂MnSb it was 15% too large (Phys. Rev. C 13, OSTI 7362589).", "The isomer shift is against CaSnO₃ or SnO₂, from the density at the nucleus by a straight line that is fitted to the measured shifts of 27 sites. How well it ranks similar crystals hasn't been tested.", "Spin–orbit coupling is left out, which can move the gradients at and beside Sn. In our tests it moved some heavy elements' by next to nothing, and Bi's in Bi₂Se₃ by over half.", "The gradients are those of the magnetic state, whose order, uneven filling of the orbitals or slight distortion can give a site a gradient or an asymmetry that the structure's symmetry forbids.", "The remaining notes are on the crystal's structure and ground state.", "r²SCAN puts the magnetic metals Cr, Fe and Co too low in energy beside many of their compounds, so one that has been made can seem unstable, most of all where that element is among its competing phases.", "A non-collinear magnetic order, of which none was calculated, may be lower.", "r²SCAN can give a metal moments that are too large, or that the real one lacks, and can choose the wrong order."], "values": {"sites": {"Sn": {"isomer_shift_mm_per_s": 1.77, "quadrupole_splitting_mm_per_s": -1.01, "Vzz_1e21_V_per_m2": 11.1, "asymmetry": 0.77, "Vzz_axis": "at 75° to its shortest bond (to Y)", "contact_hyperfine_field_T": null}}}, "structure": {"cell": {"a": 19.209, "b": 4.683, "c": 7.079, "beta": 96.44}, "sites": [["Y", "4i", 0.0946, 0, 0.5118], ["Y", "4i", 0.1342, 0, 0.0255], ["Y", "4i", 0.2798, 0, 0.6718], ["Y", "4i", 0.4966, 0, 0.2214], ["Co", "2a", 0, 0, 0], ["Sn", "4i", 0.3214, 0, 0.2347]], "relaxed_in": "r²SCAN", "starting_structure": "a calculated one from the Alexandria database"}, "ground_state": {"method": "r²SCAN", "program": "dft", "energy_above_hull_meV_per_atom": 107, "magnetic_order": "antiferromagnetic"}, "notes_on_the_results": {"notes": ["At Sn the calculation gives a contact hyperfine field of size 1.1 T.", "By Löwdin's projections, Sn's valence shell holds 1.37 s and 3.36 p electrons, of which the p orbital along the axis of Vzz holds 1.07 electrons, and the two across it 1.14 each on average. These counts move charge from anions to cations, so they compare only between sites with like neighbours, and to about 0.03 electron. In our tests an imbalance of under 0.2 electron followed the gradient poorly. In a few test crystals an s electron was worth about +3.6 mm/s of shift, and a p electron −0.4."]}, "run_times": {"this_property": ["r²SCAN single point with electric field gradients, 2 runs (22 atoms, spin-polarised): 3.6 min (160 k-points) and 17 min (315 k-points) on 16 vCPUs (Intel Xeon).", "r²SCAN single point (22 atoms, 160 k-points, spin-polarised): 7.5 min on 16 vCPUs (Intel Xeon).", "Together these used 7.6 vCPU-hours."]}}